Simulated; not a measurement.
{"formula": "CdGeAs2", "space_group": "I-42d", "property": "sound speeds, the Debye temperature, and rough estimates of the thermal conductivity", "method": {"name": "Christoffel's equation for sound, starting from the crystal as relaxed in BLYP", "program": "dft", "run_in": "BLYP", "by_quantity": ["Debye temperature, longitudinal speed of sound, transverse speed of sound: BLYP, from the elastic constants"], "in_general": "The elastic constants, from strained cells in the ground state's own method, give the speeds and the Debye temperature. Cahill's model gives the conductivity of a glass, and Slack's formula a rough one for the crystal, with no scattering calculated and the anharmonicity guessed from Poisson's ratio. In our test on 51 measured crystals, with r²SCAN's elastic constants, Slack's was typically off by a factor of 2.6, either way. The ground state's own program gives the stresses. Our own scripts fit the elastic constants to them, and apply the published formulas."}, "structure": {"cell": {"a": 6.171, "c": 11.775}, "sites": [["Cd", "4a", 0, 0, 0], ["Ge", "4b", 0, 0, 0.5], ["As", "8d", 0.2764, 0.25, 0.125]], "relaxed_in": "BLYP", "starting_structure": "a calculated one from the Materials Project"}, "values": {"longitudinal_sound_speed_of_a_polycrystal_in_km/s": 3.93, "shear_sound_speed_of_a_polycrystal_in_km/s": 2.26, "Debye_mean_of_the_sound_speeds_in_km/s": 2.49, "highest_sound_speed_in_any_direction_in_km/s": 4.18, "lowest_sound_speed_in_any_direction_in_km/s": 1.82, "acoustic_impedance_of_a_polycrystal_in_MRayl": 19.5, "Debye_temperature_from_the_elastic_constants_in_K": 244, "least_lattice_thermal_conductivity_at_300_K_by_Cahill's_model_in_W/(m_K)": 0.49, "lattice_thermal_conductivity_at_300_K_by_Slack's_formula_in_W/(m_K)": 4.2}, "notes_on_the_results": {"notes": ["Sound, from the elastic constants by the DFT code's BLYP: in a polycrystal 3.93 km/s lengthwise and 2.26 in shear, from a bulk modulus of 43.0 GPa, a shear modulus of 25.3 GPa and a density of 4.96 g/cm³. Its acoustic impedance is 19.5 MRayl.", "The three waves' speeds in km/s are 3.70, 2.60 and 2.52 along a; 3.53, 2.60 and 2.60 along c. Over all directions they range from 1.82 to 4.18.", "Debye temperature: 244 K, from a mean speed of 2.49 km/s, which is over the single crystal's directions and weights the slowest waves most.", "Cahill's model gives 0.49 W/(m K) at 300 K for the conductivity that its lattice would have as a glass, which is roughly the least that it could have.", "Slack's formula gives 4.2 W/(m K) at 300 K, for 8 atoms in the primitive cell and a Grüneisen parameter of 1.52, which is only guessed from Poisson's ratio, 0.25. No scattering of phonons was calculated."]}, "run_times": {"this_calculation": ["BLYP relaxation in a fixed cell for the elastic constants, 4 runs (8 atoms, 11×11×11 k-mesh): from 49 s to 1.7 min (both of those: 5 steps) on 16 vCPUs, summing to 5.3 min."]}}